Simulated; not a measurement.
{"formula": "YW2Fe10", "space_group": "Immm", "property": "electric field gradients and quadrupole couplings", "method": {"name": "r²SCAN", "program": "dft", "known_error": "In our tests on 74 crystals, none a known magnet or with a U, 83 quadrupole couplings lay typically 10% from the measured ones, but small ones can be far off, and in four salts with nearly degenerate d orbitals Fe's Mössbauer splittings were mostly 1.6 to 3 times too large."}, "notes": ["The gradients are for atoms at rest. Vzz is the tensor's principal value of largest size. A site's number counts its element's sites in the structure's order.", "Spin–orbit coupling is left out, which can move the gradients at and beside W. In our tests it moved some heavy elements' by next to nothing, and Bi's in Bi₂Se₃ by over half.", "We haven't compared a gradient at W with measurement, so the known error doesn't cover it.", "The gradients are those of the magnetic state, whose order, uneven filling of the orbitals or slight distortion can give a site a gradient or an asymmetry that the structure's symmetry forbids. Where it makes a site's atoms differ, the largest is given.", "The remaining notes are on the crystal's structure and ground state.", "r²SCAN puts the magnetic metals Cr, Fe and Co too low in energy beside many of their compounds, so one that has been made can seem unstable, most of all where that element is among its competing phases.", "r²SCAN can give a metal moments that are too large, or that the real one lacks, and can choose the wrong order."], "caution": "Some of these results are doubtful; see the notes after them.", "values": {"sites": {"Y": {"Vzz_1e21_V_per_m2": -1.02, "asymmetry": 0.87}, "W": {"Vzz_1e21_V_per_m2": -8.36, "asymmetry": 0.31}, "Fe1": {"Vzz_1e21_V_per_m2": -3.81, "asymmetry": 0.93, "Vzz_axis": "along c"}, "Fe2": {"Vzz_1e21_V_per_m2": 1.2, "asymmetry": 0.64, "Vzz_axis": "along a"}, "Fe3": {"Vzz_1e21_V_per_m2": -5.79, "asymmetry": 0.54, "Vzz_axis": "along b"}, "Fe4": {"Vzz_1e21_V_per_m2": -3.13, "asymmetry": 0.74, "Vzz_axis": "at 28° to its shortest bond (to Fe)"}}}, "structure": {"cell": {"a": 4.804, "b": 8.665, "c": 8.541}, "sites": [["Y", "2a", 0, 0, 0], ["W", "4g", 0, 0.3579, 0], ["Fe", "4h", 0, 0.2712, 0.5], ["Fe", "4i", 0, 0, 0.3567], ["Fe", "4j", 0.5, 0, 0.2108], ["Fe", "8k", 0.25, 0.25, 0.25]], "relaxed_in": "r²SCAN", "starting_structure": "a calculated one from the Materials Project"}, "ground_state": {"method": "r²SCAN", "program": "dft", "energy_above_hull_meV_per_atom": 84, "magnetic_order": "ferromagnetic"}, "notes_on_the_results": {"notes": ["By Löwdin's projections, Fe1's d orbitals hold 6.75 electrons, and dxy + dx²−y² − (dxz + dyz)/2 − dz² is −0.03, with z along the axis of Vzz; Fe3's d orbitals hold 6.68 electrons, and dxy + dx²−y² − (dxz + dyz)/2 − dz² is −0.08, with z along the axis of Vzz; Fe4's d orbitals hold 6.80 electrons, and dxy + dx²−y² − (dxz + dyz)/2 − dz² is −0.02, with z along the axis of Vzz. These counts move charge from anions to cations, so they compare only between sites with like neighbours, and to about 0.03 electron. A positive imbalance makes Vzz more positive, but uneven p orbitals, which aren't counted, often outweigh it.", "At Y and W, a coarser mesh of k-points may change the gradient by up to a quarter, or by 0.04 × 10²¹ V/m² where it is small.", "Where the asymmetry is near 1, Vzz's sign and axis say little."]}, "run_times": {"this_property": ["r²SCAN single point with electric field gradients, 2 runs (13 atoms, spin-polarised): 42 s (500 k-points) and 78 s (1,215 k-points) on 16 vCPUs (AMD EPYC).", "r²SCAN single point (13 atoms, 500 k-points, spin-polarised): 58 s on 16 vCPUs (AMD EPYC).", "Together these used 47 vCPU-minutes."]}}